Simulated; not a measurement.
{"formula": "La2Sn3", "space_group": "P-1", "property": "Mössbauer parameters", "of": {"nucleus": "119Sn"}, "method": {"name": "r²SCAN", "program": "dft", "known_error": "In our tests its isomer shifts missed 27 measured ones by 0.12 mm/s on average, and its splittings were typically a quarter off, and too large for tin(II)."}, "notes": ["The parameters are for atoms at rest. Velocities are for the γ ray of 23.87 keV. The splitting has the sign of eQVzz, for the excited level's tabulated quadrupole moment Q of −132 mb (Stone, IAEA, INDC(NDS)-0833, 2021). A site's number counts its element's sites in the structure's order.", "The isomer shift is against CaSnO₃ or SnO₂, from the density at the nucleus by a straight line that is fitted to the measured shifts of 27 sites. How well it ranks similar crystals hasn't been tested.", "Spin–orbit coupling is left out, which can move the gradients at and beside Sn. In our tests it moved some heavy elements' by next to nothing, and Bi's in Bi₂Se₃ by over half.", "Where the asymmetry is near 1, the signs and Vzz's axis say little."], "values": {"sites": {"Sn1": {"isomer_shift_mm_per_s": 2.07, "quadrupole_splitting_mm_per_s": 1.87, "Vzz_1e21_V_per_m2": -20.4, "asymmetry": 0.83, "Vzz_axis": "at 88° to its shortest bond (to Sn)"}, "Sn2": {"isomer_shift_mm_per_s": 2.07, "quadrupole_splitting_mm_per_s": 0.91, "Vzz_1e21_V_per_m2": -10.3, "asymmetry": 0.64, "Vzz_axis": "at 62° to its shortest bond (to Sn)"}, "Sn3": {"isomer_shift_mm_per_s": 2.06, "quadrupole_splitting_mm_per_s": 0.93, "Vzz_1e21_V_per_m2": -10.9, "asymmetry": 0.39, "Vzz_axis": "at 88° to its shortest bond (to Sn)"}, "Sn4": {"isomer_shift_mm_per_s": 2.08, "quadrupole_splitting_mm_per_s": 0.86, "Vzz_1e21_V_per_m2": -10.1, "asymmetry": 0.41, "Vzz_axis": "at 85° to its shortest bond (to Sn)"}, "Sn5": {"isomer_shift_mm_per_s": 2.07, "quadrupole_splitting_mm_per_s": 1.8, "Vzz_1e21_V_per_m2": -20.7, "asymmetry": 0.53, "Vzz_axis": "at 89° to its shortest bond (to Sn)"}, "Sn6": {"isomer_shift_mm_per_s": 2.28, "quadrupole_splitting_mm_per_s": -2.03, "Vzz_1e21_V_per_m2": 21.5, "asymmetry": 0.94, "Vzz_axis": "at 37° to its shortest bond (to Sn)"}}, "mean_isomer_shift_mm_per_s": 2.11}, "structure": {"cell": {"a": 6.572, "b": 8.758, "c": 11.383, "alpha": 107.55, "beta": 96.84, "gamma": 99.92}, "sites": [["La", "2i", 0.0417, 0.2463, 0.4476], ["La", "2i", 0.1321, 0.249, 0.8788], ["La", "2i", 0.3265, 0.536, 0.2451], ["La", "2i", 0.4417, 0.0706, 0.1648], ["Sn", "2i", 0.0511, 0.8486, 0.8798], ["Sn", "2i", 0.1822, 0.5439, 0.7241], ["Sn", "2i", 0.2248, 0.9078, 0.3655], ["Sn", "2i", 0.333, 0.0983, 0.6339], ["Sn", "2i", 0.3463, 0.6663, 0.9953], ["Sn", "2i", 0.437, 0.6611, 0.5533]], "relaxed_in": "r²SCAN", "starting_structure": "a calculated one from the Materials Project"}, "ground_state": {"method": "r²SCAN", "program": "dft", "energy_above_hull_meV_per_atom": 0, "magnetic_order": "none"}, "notes_on_the_results": {"notes": ["By Löwdin's projections, Sn1's valence shell holds 1.43 s and 2.87 p electrons, of which the p orbital along the axis of Vzz holds 1.14 electrons, and the two across it 0.87 each on average; Sn5's valence shell holds 1.43 s and 2.87 p electrons, of which the p orbital along the axis of Vzz holds 1.15 electrons, and the two across it 0.86 each on average; Sn6's valence shell holds 1.46 s and 2.69 p electrons, of which the p orbital along the axis of Vzz holds 0.73 electrons, and the two across it 0.98 each on average. These counts move charge from anions to cations, so they compare only between sites with like neighbours, and to about 0.03 electron. In our tests such counts followed large changes of a gradient, but not always those of about 10%. In a few test crystals an s electron was worth about +3.6 mm/s of shift, and a p electron −0.4."]}, "run_times": {"this_property": ["r²SCAN single point with electric field gradients, 2 runs (20 atoms): 28 s (160 k-points) and 2.1 min (350 k-points) on 16 vCPUs.", "r²SCAN single point (20 atoms, 160 k-points): 2.4 min on 16 vCPUs (Intel Xeon).", "Together these used 79 vCPU-minutes."]}}